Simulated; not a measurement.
{"series": "Exchange of hydroxide, oxide or water for H₄SiO₄, to give Ti(IV) with n × silicate, at a net charge of 0", "what_changes": "the number of ligands, n", "about": "These values are gathered from the members' own records, and the series may have further members that aren't given here. A pair of members is compared in the methods that have both. The methods disagree on it if two put it in opposite orders, each by more than any stated margin, and it's otherwise too close to tell if one is within that margin. Signs are counted likewise. A percentage is null where the mean size is within the margin. Agreement between methods doesn't show that they're right.", "quantities": [{"quantity": "log₁₀ K of exchange, with 12 outer waters", "methods_and_checks": ["Single points in def2-TZVPD and SMD water, with any CCSD(T) in a local approximation (DLPNO) and near its basis limit, on B3LYP-D4's structures and vibrations of the lowest forms that a learned potential proposed, at 25 °C. Any CCSD(T) has ωB97M-V's outer waters. All methods share their arrangements, which scatter by about 6 kJ/mol a solute, so small differences between members may be chance. We found too few measured constants of this sort to check it. As a rough guide, this is the check of our binding constants. Against 553 binding constants that were measured, or follow from measured constants, ωB97M-V's values with 12 outer waters were 2.5 powers of ten off on average (50% of their mean size), with a mean error of +1.8.", {"for": ["n = 1"], "about": "The local approximation can err more for a metal's oxo ions than for other species. On seven such reactions it was within 0.04 eV of canonical CCSD(T) for four, and off by 1.0, 2.2 and 2.3 powers of ten for the rest, the last being for HMnO₄'s pKa with no outer waters, which it puts at −2.0 against the canonical −4.3 (about 50% off)."}], "members": [{"member": "n = 1", "note": "[Ti(OH)₄(H₂O)₂] + H₄SiO₄ ⇌ [Ti(H₃SiO₄)(OH)₃(H₂O)₂] + H₂O.", "ωB97M-V": 2.9, "PBE0-D3(BJ)": 2.6, "r²SCAN-D4": 2.1, "CCSD(T)": 3.3}, {"member": "n = 2", "note": "[Ti(H₃SiO₄)(OH)₃(H₂O)₂] + H₄SiO₄ ⇌ [TiO(H₃SiO₄)₂(H₂O)₂] + 2 H₂O.", "ωB97M-V": 5.3, "PBE0-D3(BJ)": 6.8, "r²SCAN-D4": 4.3}], "agreement": {"margin": 0.5, "all methods": {"on_each_member's_sign": {"agree": 2, "disagree": 0}, "on_each_pair's_order": {"agree": 1, "disagree": 0}}, "PBE0-D3(BJ) against ωB97M-V": {"on_each_member's_sign": {"agree": 2, "disagree": 0}, "on_each_pair's_order": {"agree": 1, "disagree": 0}, "mean_difference": 0.6, "mean_absolute_difference_as_percent_of_the_mean_size": 22.0, "mean_absolute_difference_in_changes_between_members_as_percent_of_their_mean_size": 75.0}, "r²SCAN-D4 against ωB97M-V": {"on_each_member's_sign": {"agree": 2, "disagree": 0}, "on_each_pair's_order": {"agree": 1, "disagree": 0}, "mean_difference": -0.9, "mean_absolute_difference_as_percent_of_the_mean_size": 22.0, "mean_absolute_difference_in_changes_between_members_as_percent_of_their_mean_size": 8.3}}}, {"quantity": "log₁₀ K of exchange, with no outer waters", "methods_and_checks": ["Single points in def2-TZVPD and SMD water, with any CCSD(T) in a local approximation (DLPNO) and near its basis limit, on B3LYP-D4's structures and vibrations of the lowest forms that a learned potential proposed, at 25 °C. Each species' form was chosen by ωB97M-V, allowing for outer waters, and so needn't be its lowest without them, or in another method. We found too few measured constants of this sort to check it. As a rough guide, this is the check of our binding constants. Against 553 binding constants that were measured, or follow from measured constants, ωB97M-V's values with no outer waters were 9.3 powers of ten off on average (185% of their mean size), with a mean error of +9.3.", {"for": ["n = 1"], "about": "The local approximation can err more for a metal's oxo ions than for other species. On seven such reactions it was within 0.04 eV of canonical CCSD(T) for four, and off by 1.0, 2.2 and 2.3 powers of ten for the rest, the last being for HMnO₄'s pKa with no outer waters, which it puts at −2.0 against the canonical −4.3 (about 50% off)."}], "members": [{"member": "n = 1", "note": "[Ti(OH)₄(H₂O)₂] + H₄SiO₄ ⇌ [Ti(H₃SiO₄)(OH)₃(H₂O)₂] + H₂O.", "ωB97M-V": 3.7, "PBE0-D3(BJ)": 4.2, "r²SCAN-D4": 4.0, "LC-ωPBE-D3(BJ)": 4.0, "CCSD(T)": 4.0}, {"member": "n = 2", "note": "[Ti(H₃SiO₄)(OH)₃(H₂O)₂] + H₄SiO₄ ⇌ [TiO(H₃SiO₄)₂(H₂O)₃] + H₂O.", "ωB97M-V": 0.6, "PBE0-D3(BJ)": 0.4, "r²SCAN-D4": -0.8, "LC-ωPBE-D3(BJ)": 1.9}], "agreement": {"margin": 0.5, "all methods": {"on_each_member's_sign": {"agree": 1, "disagree": 1}, "on_each_pair's_order": {"agree": 1, "disagree": 0}}, "PBE0-D3(BJ) against ωB97M-V": {"on_each_member's_sign": {"agree": 1, "disagree": 0, "too_close_to_tell": 1}, "on_each_pair's_order": {"agree": 1, "disagree": 0}, "mean_difference": 0.15, "mean_absolute_difference_as_percent_of_the_mean_size": 16.3, "mean_absolute_difference_in_changes_between_members_as_percent_of_their_mean_size": 22.6}, "r²SCAN-D4 against ωB97M-V": {"on_each_member's_sign": {"agree": 1, "disagree": 1}, "on_each_pair's_order": {"agree": 1, "disagree": 0}, "mean_difference": -0.55, "mean_absolute_difference_as_percent_of_the_mean_size": 39.5, "mean_absolute_difference_in_changes_between_members_as_percent_of_their_mean_size": 54.8}, "LC-ωPBE-D3(BJ) against ωB97M-V": {"on_each_member's_sign": {"agree": 2, "disagree": 0}, "on_each_pair's_order": {"agree": 1, "disagree": 0}, "mean_difference": 0.8, "mean_absolute_difference_as_percent_of_the_mean_size": 37.2, "mean_absolute_difference_in_changes_between_members_as_percent_of_their_mean_size": 32.3}}}, {"quantity": "the product's shortest bond from the centre to that ligand, in Å", "methods_and_checks": ["B3LYP-D4 in C-PCM water, with no outer waters. Each species' form was chosen by ωB97M-V, allowing for outer waters, and so needn't be its lowest without them, or in another method."], "members": [{"member": "n = 1", "note": "In [Ti(H₃SiO₄)(OH)₃(H₂O)₂].", "B3LYP-D4": 1.885}, {"member": "n = 2", "note": "In [TiO(H₃SiO₄)₂(H₂O)₃].", "B3LYP-D4": 1.905}]}]}